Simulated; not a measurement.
{"formula": "SrMnGa2Ge", "space_group": "P4/mmm", "property": "optical response and colour of a metal", "method": {"name": "r²SCAN", "program": "dft", "known_error": "In our tests on 21 metals, its reflectance near 633 nm missed the measured one by 4 percentage points in the median, but by 19 to 28 in copper, TiN and AuAl₂, and in an earlier test by 38 in VN."}, "notes": ["The spectrum is that of independent particles, without local fields or spin–orbit coupling. The free electrons' damping isn't calculated, but taken as 0.1 eV. The transitions between bands are smeared by 0.1 eV, and their lifetimes, which would smooth peaks and dips, are left out.", "A reflectance is a flat surface's at normal incidence, and the colour is that of its mirror reflection in daylight. They and ε are means over polarisations. The film is free-standing and has that mean ε, and the sunlight is AM1.5G. The sphere is far smaller than the wavelength, and a value for a range is a mean over photon energy. The dip is the lowest clear local minimum from 390 to 750 nm, and its place is only rough.", "These are the figures of the magnetic order that is given, and can change much with that order. The plasma energy and colour can be far off if the moments are false.", "The lowest plasmon is taken as the first energy at which ε₁ rises through zero with an ε₂ under 2, or under 5 if that zero is sharp. The strongest peak of energy loss can lie far higher. Over 8 eV ε₁ often grazes zero, so the plasmon can be many eV wide, and another zero could have counted. Its energy hasn't been tested against measurement.", "The remaining notes are on the crystal's structure and ground state.", "r²SCAN can give a metal moments that are too large, or that the real one lacks, and can choose the wrong order."], "structure": {"cell": {"a": 4.728, "c": 4.701}, "sites": [["Sr", "1a", 0, 0, 0], ["Mn", "1d", 0.5, 0.5, 0.5], ["Ga", "2e", 0, 0.5, 0.5], ["Ge", "1c", 0.5, 0.5, 0]], "relaxed_in": "r²SCAN", "starting_structure": "a calculated one from the Alexandria database"}, "values": {"unscreened_plasma_energy_of_free_electrons_eV": 3.09, "least_unscreened_plasma_energy_over_polarisations_eV": 2.77, "polarisation_of_plasmon_and_onset": "along c", "lowest_plasmon_eV": 13.25, "interband_onset_eV": null, "reflectance_percent": {"450 nm": 50, "550 nm": 48, "633 nm": 51, "650 nm": 51}, "permittivity_at_633_nm": {"ε1": 5.4, "ε2": 21}, "dip_in_reflectance": {"wavelength_nm": 530, "reflectance_percent": 48}, "interband_ε2": {"0.5 eV": 22, "0.75 eV": 21, "1 eV": 19, "1.25 eV": 20, "1.5 eV": 19, "2 eV": 21, "3 eV": 17, "5 eV": 6.1}, "colour_CIELAB": {"L*": 76, "a*": 3, "b*": -1, "C*": 3}, "sunlight_absorbed_by_an_opaque_piece_percent": 49, "daylight_through_a_10_nm_film_percent": 24, "width_of_hyperbolic_range_eV": 0.0, "absorption_of_a_small_sphere_in_water_um2_per_um3": {"400 to 700 nm": 13, "700 to 1350 nm": 4.8}, "mean_interband_ε2_from_800_to_2500_nm": 20}, "ground_state": {"method": "r²SCAN", "program": "dft", "energy_above_hull_meV_per_atom": 197, "magnetic_order": "antiferromagnetic"}, "notes_on_the_results": {"notes": ["The free electrons' plasma energy is 3.09 eV (2.8 across c and 3.6 along c). The plasmon is given for light polarised along c, where the crystal conducts best. That polarisation's ε₁ first rises through zero at 0.73 eV, but with an ε₂ of 25 that is too damped to count as a plasmon. The lowest zero that is sharp, or has little loss, is the plasmon at 13.25 eV.", "Up to 8 eV, the mean ε₂ of the transitions between bands has a local peak of 23 at 1.7 eV. For light polarised along c, the ε₂ of the transitions between bands is already over 1 at 0.3 eV, the lowest energy that is looked at, so no onset is given. A clear window, in which it stays under 1 just above the plasmon, is looked for only where the plasmon lies under 5 eV.", "The absorption of a small sphere of it in water has no strong, clear peak between 0.5 and 5 eV, but rises to 87 μm² per μm³ by 5 eV. The sphere's plasmon needs ε₁ near −3.5 and a small ε₂.", "From 0.61 eV to 0.72 eV, ε₁ is negative for one polarisation and positive for another. But to count as hyperbolic it has to be larger in size than ε₂ in both, and no such range is 0.05 eV wide. Within that stretch it comes nearest at 0.68 eV, where ε is 3.0 + 24i across c and −3.8 + 25i along c."]}, "run_times": {"this_property": ["r²SCAN single point with independent-particle optics (10 atoms, 432 k-points, 147 bands, k·p interpolation between the k-points, spin-polarised): 82 s on 16 vCPUs (Intel Xeon)."]}}